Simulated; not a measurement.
{"formula": "La2O2Te", "space_group": "I4/mmm", "property": "the gap and the moments in HISS, a hybrid with two range separations", "method": {"name": "a middle-range hybrid, starting from the crystal as relaxed in r²SCAN", "program": "dft", "run_in": "HISS", "in_general": "HISS has exact exchange only at middle range (Lucero et al., 2012). Spin–orbit coupling and zero-point motion are left out. Allowing for those, in our tests it usually beat HSE06 in main-group semiconductors above 1.5 eV (tetrahedral ones mostly within 0.3), copper and silver halides, and wide-gap ionic crystals, though there it stays too narrow. Narrower gaps were too wide, and transition-metal oxides' by up to 3 eV. The DFT code gives the levels and the moments, and our own scripts find the band edges among them.", "caveats": ["Spin–orbit coupling, which is left out, may narrow this gap. In our tests on 257 tellurides, pooled over methods from PBE and r²SCAN to hybrids and G₀W₀, it took 0.2 eV off the gap in the median, and up to 0.6.", "The authors of HISS fitted its three parameters partly to the band gaps of a small set of solids, and this crystal may have been among them."]}, "notes": ["The DFT code calculated the crystal as relaxed in r²SCAN, with no atom moved, in HISS, which has exact exchange only at middle range, on PBE: at most 36%, where two electrons are 0.8 Å apart, and none where they meet or are far apart."], "values": {"band_gap_by_HISS_in_eV": 3.04, "excess_of_the_least_direct_gap_over_the_band_gap_by_HISS_in_eV": 0.32}, "structure": {"cell": {"a": 4.131, "c": 13.159}, "sites": [["La", "4e", 0, 0, 0.3409], ["O", "4d", 0, 0.5, 0.25], ["Te", "2a", 0, 0, 0]], "relaxed_in": "r²SCAN", "starting_structure": "a measured one from the Crystallography Open Database"}, "notes_on_the_results": {"notes": ["Band gap (HISS): 3.04 eV, indirect, from a point near k = (0.3, 0, 0) to a point near k = (0.4, 0.4, 1). The least direct gap is 3.36 eV, at the zone-boundary point k = (0, 0, 1). Spin–orbit coupling, which is left out, may narrow this gap. In our tests on 257 tellurides, pooled over methods from PBE and r²SCAN to hybrids and G₀W₀, it took 0.2 eV off the gap in the median, and up to 0.6. r²SCAN's own gap is 2.46 eV, from a point near k = (0.3, 0, 0) to the zone-boundary point k = (0, 0, 1), and its least direct gap is 2.58 eV. Here k is in the reciprocal axes of the conventional cell."]}, "run_times": {"this_calculation": ["HISS single point with band energies (5 atoms, 147 k-points, bands at 6 k-points): 1.8 min on 16 vCPUs (Intel Xeon)."]}}